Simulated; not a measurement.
{"formula": "Zr8Co2Ru", "space_group": "C2/m", "property": "plasma frequency and Fermi velocity", "method": {"name": "r²SCAN", "program": "The DFT code and BoltzTraP2 26.3.1", "known_error": "In our tests on 28 metals, its plasma frequencies missed the measured ones by 13% in the median and were mostly too high, most of all in the magnets Fe and FeSn, at 1.7 and 2.6 times the measured."}, "notes": ["BoltzTraP2 interpolated the bands from 684 irreducible k-points. The sums over the Fermi surface are at 300 K, without spin–orbit coupling. The plasma frequency is Drude's, unscreened. All electrons are taken to have one mean free path λ, which isn't calculated. Correlations that make electrons heavier are left out.", "The remaining notes are on the crystal's structure and ground state.", "r²SCAN puts the magnetic metals Cr, Fe and Co too low in energy beside many of their compounds, so one that has been made can seem unstable, most of all where that element is among its competing phases."], "structure": {"cell": {"a": 16.52, "b": 4.658, "c": 6.002, "beta": 109.86}, "sites": [["Zr", "4i", 0.0922, 0, 0.4763], ["Zr", "4i", 0.1766, 0, 0.0116], ["Zr", "4i", 0.3017, 0, 0.6554], ["Zr", "4i", 0.4682, 0, 0.2204], ["Co", "4i", 0.3296, 0, 0.2618], ["Ru", "2a", 0, 0, 0]], "relaxed_in": "r²SCAN", "starting_structure": "a calculated one from the Alexandria database"}, "values": {"plasma_frequency_eV": 2.3, "rms_fermi_velocity_1e5_m_per_s": 2.33, "resistivity_times_mean_free_path_1e-16_ohm_m2": 24.2, "lowest_plasma_frequency_eV": 1.83, "highest_plasma_frequency_eV": 2.7, "resistivity_times_mean_free_path_along_best_axis_1e-16_ohm_m2": 20.2, "resistivity_times_mean_free_path_along_worst_axis_1e-16_ohm_m2": 36.6}, "ground_state": {"method": "r²SCAN", "program": "dft", "energy_above_hull_meV_per_atom": 73, "magnetic_order": "none"}, "notes_on_the_results": {"notes": ["The plasma frequency is 2.70 eV at 10° from c, 2.28 along b and 1.83 at 10° from the normal to the bc plane, with a root mean square of 2.30. On their own k-mesh, these sums have 0.73 states per eV and atom at the Fermi level.", "The resistivity times λ is 20.2 × 10⁻¹⁶ Ω m² at 10° from c, 21.3 along b and 36.6 at 10° from the normal to the bc plane, with a harmonic mean of 24.2."]}, "run_times": {"this_property": ["r²SCAN single point with band energies, 5 runs (11 atoms, 243 k-points): from 10 s (bands at 94 k-points) to 20 s (bands at 320 k-points) on 16 vCPUs (AMD EPYC), summing to 86 s.", "BoltzTraP2, band interpolation and Boltzmann transport, 3 runs (11 atoms, 8 bands): from 4 s (94 irreducible k-points) to 5 s (684 irreducible k-points) on 4 vCPUs (AMD EPYC), summing to 13 s.", "Together these used 24 vCPU-minutes."]}}